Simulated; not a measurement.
{"formula": "BaMg2FeH8", "space_group": "P-3m1", "property": "effective masses", "method": {"name": "r²SCAN without spin–orbit coupling or phonons, as the bare bands' conductivity masses, averaged over each edge's carriers at 300 K", "program": "The DFT code and BoltzTraP2 26.3.1"}, "notes": ["A carrier's mass is the harmonic mean over directions.", "The distance to the next band is the least at one k-point, among the states within 0.1 eV of the edge.", "The remaining notes are on the crystal's structure and ground state.", "The gap in r²SCAN is typically 20 to 30% too narrow, by our tests."], "caution": "Some of these results are doubtful; see the notes after them.", "values": {"electron_mass_mₑ": 0.79, "electron_masses_by_direction_mₑ": {"in the ab plane": 0.83, "along c": 0.72}, "electron_density_of_states_mass_mₑ": 1.7, "effective_density_of_conduction_states_at_300_K_per_cm3": 5.5e+19, "conduction_bottom_at": "M", "distance_to_the_next_conduction_band_eV": 1.32, "hole_mass_mₑ": 6.0, "hole_masses_by_direction_mₑ": {"in the ab plane": 17, "along c": 2.6}, "hole_density_of_states_mass_mₑ": 14, "effective_density_of_valence_states_at_300_K_per_cm3": 1.3e+21, "valence_top_at": "L", "distance_to_the_next_valence_band_eV": 0.11}, "structure": {"cell": {"a": 4.533, "c": 6.911}, "sites": [["Ba", "1a", 0, 0, 0], ["Mg", "2d", "1/3", "2/3", 0.389], ["Fe", "1b", 0, 0, 0.5], ["H", "2d", "1/3", "2/3", 0.1125], ["H", "6i", 0.1598, 0.8402, 0.6353]], "relaxed_in": "r²SCAN", "starting_structure": "a calculated one from the Materials Project"}, "ground_state": {"method": "r²SCAN", "program": "dft", "energy_above_hull_meV_per_atom": 0, "magnetic_order": "none"}, "notes_on_the_results": {"notes": ["The gap of these bands, 1.92 eV, is well under HSE06's with spin–orbit coupling, 3.52, but HSE06 can overstate the gaps of such compounds, so either may be the nearer."], "on_the_method": {"known_error": "We have no test on bands as narrow as its holes', whose masses depend strongly on the functional, and whose real carriers often hop as small polarons."}}, "run_times": {"this_property": ["r²SCAN single point with band energies (12 atoms, 100 k-points, bands at 54 k-points): 13 s on 4 vCPUs (Intel Xeon).", "r²SCAN single point with band energies, 4 runs (12 atoms, 100 k-points): from 5 s (bands at 276 k-points) to 10 s (bands at 320 k-points) on 16 vCPUs (AMD EPYC), summing to 28 s.", "BoltzTraP2, band interpolation and Boltzmann transport (12 atoms, 4 bands, 535 irreducible k-points): 8 s on 4 vCPUs (AMD EPYC).", "Together these used 8.9 vCPU-minutes."]}}